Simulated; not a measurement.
{"formula": "Ca2AlGeAs", "space_group": "P2_1/m", "property": "electric field gradients and quadrupole couplings", "method": {"name": "r²SCAN", "program": "dft", "known_error": "In our tests on 74 crystals, 83 quadrupole couplings of various elements lay typically 10% from the measured ones, and within 25% four times in five, though small ones can be far off."}, "notes": ["The gradients are for atoms at rest. Vzz is the tensor's principal value of largest size. A coupling is the size of eQVzz/h, for the isotope's tabulated quadrupole moment Q (Stone, IAEA, INDC(NDS)-0833, 2021). A site's number counts its element's sites in the structure's order."], "caution": "The crystal's structure or ground state is in some doubt; see the notes after the results.", "values": {"sites": {"Ca1": {"Vzz_1e21_V_per_m2": 1.37, "asymmetry": 0.07, "isotope": "43Ca", "quadrupole_coupling_size_MHz": 1.35, "highest_NQR_line_MHz": 0.289}, "Ca2": {"Vzz_1e21_V_per_m2": 1.95, "asymmetry": 0.12, "isotope": "43Ca", "quadrupole_coupling_size_MHz": 1.92, "highest_NQR_line_MHz": 0.411}, "Al": {"Vzz_1e21_V_per_m2": 0.63, "asymmetry": 0.68, "isotope": "27Al", "quadrupole_coupling_size_MHz": 2.23, "highest_NQR_line_MHz": 0.623}, "Ge": {"Vzz_1e21_V_per_m2": 2.97, "asymmetry": 0.55, "isotope": "73Ge", "quadrupole_coupling_size_MHz": 14.1, "highest_NQR_line_MHz": 2.29}, "As": {"Vzz_1e21_V_per_m2": 12.2, "asymmetry": 0.73, "Vzz_axis": "at 19° to its shortest bond (to Al)", "isotope": "75As", "quadrupole_coupling_size_MHz": 91.8, "highest_NQR_line_MHz": 49.8}}}, "structure": {"cell": {"a": 6.608, "b": 4.267, "c": 8.733, "beta": 93.57}, "sites": [["Ca", "2e", 0.1469, 0.25, 0.352], ["Ca", "2e", 0.2471, 0.25, 0.9099], ["Al", "2e", 0.5165, 0.25, 0.6288], ["Ge", "2e", 0.7021, 0.25, 0.3779], ["As", "2e", 0.761, 0.25, 0.8629]], "relaxed_in": "r²SCAN", "starting_structure": "a calculated one from the Alexandria database"}, "ground_state": {"method": "r²SCAN", "program": "dft", "energy_above_hull_meV_per_atom": 32, "magnetic_order": "none"}, "notes_on_the_results": {"notes": ["By Löwdin's projections, As's p orbital along the axis of Vzz holds 1.26 electrons, and the two across it 1.47 each on average. These counts move charge from anions to cations, so they compare only between sites with like neighbours, and to about 0.03 electron. In our tests such counts followed large changes of a gradient, but not always those of about 10%.", "The remaining notes are on the crystal's structure and ground state.", "In r²SCAN, a gap as narrow as this crystal's is often half the real one, or less."]}, "run_times": {"this_property": ["r²SCAN single point with electric field gradients (10 atoms, 144 k-points): 15 s on 4 vCPUs (AMD EPYC).", "r²SCAN single point (10 atoms, 144 k-points): 16 s on 4 vCPUs (AMD EPYC).", "Together these used 2.1 vCPU-minutes."]}}